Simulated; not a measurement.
{"formula": "AgCoO2", "space_group": "P6_3/mmc", "property": "point defect", "of": {"defect": "Li on Ag's site"}, "method": {"name": "r²SCAN supercell at one k-point, searched from several starting structures in PBEsol, corrected for its size, and set against HSE06's band edges", "program": "VASP 6.6.1, with our DFT code for the band edges and the permittivity, and pydefect 0.10.1 for the correction"}, "notes": ["Charges from +2 to −2 were calculated, in a supercell of 96 atoms whose images lie 9.9 Å apart. There, at one mean-value k-point, away from Γ, VASP relaxed twelve defect structures with PBEsol, and then, with r²SCAN, the best at each charge that the defect held. A relaxation stops, often at its first step in the second functional, once it is predicted to gain under 4 meV more in the first or 8 meV in the second, and that gain is counted. One that runs out of steps may have up to 50 meV left. The size correction (after Kumagai and Oba) uses a static permittivity of 11.3 to 13.0 by axis.", "O₂ is taken as no richer than at 1000 K and 1 bar, and all else is at 0 K.", "The remaining notes are on the crystal's structure and ground state.", "r²SCAN puts Cu's and Ag's filled d levels too high, so such a compound's gap is typically 0.8 to 1.5 eV too narrow, and can close."], "values": {"host_band_gap_eV": 2.76, "stable_charges": [0], "transition_levels": [], "formation_energy_with_fermi_level_at_valence_band_top_eV": {"0": 1.31}, "formation_energy_with_fermi_level_in_mid_gap_eV": 1.31, "growth_for_these_energies": {"favours_the_defect": "most", "chemical_potentials_from_elements_at_0_K_eV": {"Li": -3.02, "Ag": 0.0}, "in_equilibrium_with": ["solid LiCoO₂ from the Materials Project"]}}, "structure": {"cell": {"a": 2.859, "c": 12.282}, "sites": [["Ag", "2c", "1/3", "2/3", 0.25], ["Co", "2a", 0, 0, 0], ["O", "4f", "1/3", "2/3", 0.0778]], "relaxed_in": "r²SCAN", "starting_structure": "a calculated one from the Materials Project"}, "ground_state": {"method": "r²SCAN", "program": "our DFT code", "energy_above_hull_meV_per_atom": 0, "magnetic_order": "none"}, "notes_on_the_results": {"notes": ["Aligned by the mean electrostatic potential, HSE06's valence-band top lies 1.18 eV below r²SCAN's, and its conduction-band bottom 0.53 eV above r²SCAN's, whose gap is 1.06 eV with the supercell's settings. Unless it is said below, a deep level stays put while those edges move, so its depth changes by that edge's shift.", "The defect is neutral at every Fermi level, with no level in the gap.", "At a charge of 0, it has 2 O at 2.03 Å, where Ag had 2 O at 2.12 Å.", "An electron that might trap itself beside it wasn't sought. Only the nearest neighbours are listed, so longer bonds may be left out. The host's Co may turn high-spin beside a defect, which wasn't sought, so lower states may have been missed. HSE06 may make the gap of a non-magnetic compound of Co far too wide, as it does pyrite's by over 1 eV, so levels may lie nearer one edge or both than is given. The edges' error also passes into the formation energies of charged states, and of those with a shallow or localised carrier."], "on_the_method": {"known_error": "This sort of defect wasn't checked systematically, but donors' levels deeper than 0.1 eV were 0.4 eV from measured ones on average, and anion vacancies' 0.6 eV; formation energies were 0.5 eV off for Schottky and Frenkel pairs, nearly all in halides, and a like calculation of neutral oxygen vacancies was 0.8 eV off."}}, "run_times": {"this_property": ["Our DFT code, r²SCAN single point (8 atoms, 128 k-points): 3 s on 4 vCPUs (AMD EPYC 9R45).", "Our DFT code, HSE06 single point with band energies (8 atoms, 300 k-points, bands at 4 k-points): 50 s on 16 vCPUs (Intel Xeon).", "Our DFT code, r²SCAN single point with band energies (8 atoms, 300 k-points, bands at 4 k-points): 6 s on 4 vCPUs (Intel Xeon).", "Our DFT code, r²SCAN DFPT Γ-point phonons, permittivity and Born charges with their ground state (8 atoms, 363 k-points, further k-points of its own for the field's response): 21 s on 16 vCPUs (AMD EPYC).", "pydefect, finite-size charge corrections, 10 runs: 2 to 4 s each on 4 vCPUs, summing to 27 s.", "Its runs, timed or not, include those on the perfect crystal, and any on an element, but not those behind its hull of competing phases."]}}